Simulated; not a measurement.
{"formula": "Dy2Co(SO4)2(TeO3)2", "space_group": "P-1", "property": "band gap", "method": {"name": "HSE06, without phonons or spin–orbit coupling, but for the values that name the coupling", "program": "our DFT code", "known_error": "In our tests on 44 magnetic insulators of 3d metals, HSE06 missed the measured gap, mostly an edge of absorption, by 0.7 eV on average, and was usually too wide."}, "notes": ["The least direct gap is taken within one spin.", "Real 4f levels can lie within the gap, and absorb light below it.", "Excitations within a partly filled d shell can absorb light far below this gap.", "That is with the moments along c, and is only an estimate, since a magnet's band edges may be other states in the two methods.", "Coordinates of k are in the reciprocal axes of the conventional cell.", "The remaining notes are on the crystal's structure and ground state.", "Dy is calculated as trivalent, with its 4f electrons held in the core, so their moment and levels are left out. Its PAW file is pslibrary's, regenerated with an added f projector that was set by agreement with VASP.", "VASP's runs for spin–orbit coupling didn't start from the ground state's filling of the orbitals, and with a U they may have ended in others.", "The ground state's values with spin–orbit coupling are our DFT code's without it, plus the changes that VASP finds in r²SCAN+U, since our DFT code can't add it with our PAW files that hold 4f electrons in the core.", "r²SCAN+U can choose the wrong magnetic order, or give one to a crystal that really has none."], "caution": "The crystal's structure or ground state is in some doubt; see the notes after the results.", "structure": {"cell": {"a": 5.258, "b": 7.797, "c": 8.08, "alpha": 64.59, "beta": 72.83, "gamma": 85.89}, "sites": [["Dy", "2i", 0.0795, 0.2512, 0.5183], ["Co", "1a", 0, 0, 0], ["Te", "2i", 0.4845, 0.7262, 0.1619], ["S", "2i", 0.2338, 0.7546, 0.7485], ["O", "2i", 0.0941, 0.5936, 0.7549], ["O", "2i", 0.1305, 0.7746, 0.929], ["O", "2i", 0.1787, 0.9251, 0.5858], ["O", "2i", 0.2494, 0.5603, 0.3967], ["O", "2i", 0.2521, 0.9221, 0.1699], ["O", "2i", 0.2759, 0.1945, 0.7484], ["O", "2i", 0.4777, 0.2703, 0.2874]], "relaxed_in": "r²SCAN+U (U = 2.3 eV on Co)", "starting_structure": "a calculated one from the Materials Project"}, "values": {"band_gap_eV": 4.74, "gap_type": "indirect", "valence_top_at": "zone-boundary point k = (0.5, 0, 0.5)", "conduction_bottom_at": "Γ", "least_direct_gap_eV": 4.8, "least_direct_gap_at": "zone-boundary point k = (0, 0, 0.5)", "band_gap_with_spin_orbit_eV": 4.73, "sizes_of_the_largest_moments_within_atomic_spheres_μB": {"Co": 2.63}}, "ground_state": {"method": "r²SCAN+U", "program": "our DFT code", "energy_above_hull_meV_per_atom": 0, "band_gap_eV": 3.67, "band_gap_with_spin_orbit_eV": 3.66, "magnetic_order_without_4f_moments": "ferromagnetic", "kind_of_order_is_decided_in_this_method": false}, "notes_on_the_results": {"notes": ["Both edges belong to the minority spin.", "The gap with spin–orbit coupling is HSE06's, less the 0.01 eV that the coupling takes from the gap in VASP's r²SCAN+U on this structure.", "The remaining notes are on the crystal's structure and ground state.", "The magnetic order is undecided, since the lowest states are too close to rank with confidence."]}, "run_times": {"this_property": ["Our DFT code, HSE06 single point with band energies (21 atoms, 24 k-points, bands at 6 k-points, spin-polarised): 9.1 min on 16 vCPUs (AMD EPYC)."]}}